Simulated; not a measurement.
{"property": "core-level binding energies and their shifts (XPS)", "surface": "bare β-Si₃N₄(0001)", "species": "MgCp2 (bis(cyclopentadienyl)magnesium), after a reaction on the surface. It is split into C5H5Mg (bonded to the surface's N and Si) and C5H5 (bonded to the surface's Si). Within the adsorbate 5 Mg–C bonds opened.", "structure_from": "r²SCAN+rVV10 in our DFT code relaxed it, after a search with a learned potential. That search was for the whole adsorbate and met this product on the way, so other products may lie lower, and the barrier to it wasn't calculated. In that functional it lies at -4.79 eV from the clean slab and the free adsorbate.", "series": ["Core levels of the products of the adsorption of the compounds MCp2 on bare β-Si₃N₄(0001), changing the central atom M", "Core levels of the products of the adsorption of MgCp2 on β-Si₃N₄(0001), changing how the surface is ended"], "slab": "The slab was cut from the bulk crystal, with five atomic planes. Its lowest layers are held at the bulk's places, and their cut bonds are capped with H. Its top was annealed with the learned potential PET-MAD-S 1.6, and r²SCAN+rVV10 then chose among several forms. Here its cell has 45 Si, 60 N, 28 H, Mg and 10 C in all, on 1.50 nm², which makes 0.67 of the added species per nm². This is the cleaved face, whose threefold Si and twofold N atoms have states in the gap. The crystal's own narrow channels run straight through the slab, to its held back. The clean face is metastable, as a rearranged form of a slab of 123 atoms lies about 1.5 eV lower in r²SCAN+rVV10.", "definition": "A binding energy is the energy that takes one electron out of that atom's core shell, with the other electrons relaxed and the nuclei held, as in the main line of an X-ray photoelectron spectrum (XPS). It counts from the clean face's vacuum level, with the substrate's own lines held where they are on the clean face, as spectra are aligned in practice. A measured spectrum counts from the sample's Fermi level, and so lies several eV lower, so it's the distances between the lines here, the substrate's included, that compare with one. A shift is this line less the other, so that a positive one is a higher binding energy. Its initial-state part is the change in the depth of the shell's Kohn–Sham level without a hole, and its final-state part is the rest, which is negative where the hole is better screened. Satellites, multiplets and vibrations are left out.", "method": "Plane-wave PAW DFT in VASP 6.6.1, in r²SCAN, HSE06 and PBEsol, all on that one structure, with a cutoff of 450 eV, real-space projectors, Gaussian smearing of 0.05 eV, the Γ point, and the Coulomb kernel cut off across the vacuum. The PAW files are Si_GW, N_GW, H, Mg_GW and C. Each energy is the difference of two self-consistent total energies, with and without the hole (ΔSCF). The hole is spherical and has no spin, and the rest of the core is frozen. The runs have no spin. The electron leaves the slab. Our own classical correction turns the thin slab, with a hole in every cell, into a thick solid with one hole. It treats the hole as a charge in a layered dielectric (after Komsa and Pasquarello, Phys. Rev. Lett. 110, 095505, 2013), whose permittivity is the slab's own answer to a field in r²SCAN. With a hole the bands' fillings are held, with few or no empty bands, so VASP's warnings of too few bands and of their order are expected. The energy is minimised until a step gains under 3 meV, or for at most 16 steps (twice, if those still gain over 30), in PBEsol from the ground state's orbitals, and then in each other functional from the last one's. That aims at the state which grows out of the ground state, though where the hole pulls an empty level down, electrons can drift into it. Charges are Bader's, from critic2, and count the hole's own. They're only a rough guide to a shift, since a hole makes its atom's basin swell, and the border between two atoms of one element moves easily. So a species' gain of Bader electrons overstates what the hole draws from the slab, most of all where its atom is bonded to the surface. A bond here is a distance within about 0.4 Å of the sum of two covalent radii.", "scale": "The calculation gives only differences, so each functional is made to match one measured line of each element, which no shift depends on: Mg 2p3/2 at 49.5 eV from the Fermi level in magnesium (as given by the X-Ray Data Booklet), with HSE06 made to match r²SCAN on MgCp2 gas instead; C 1s at 290.84 eV in CH4 gas (as given by Wang and Chong, 2025); Si 2p3/2 at 107.1 eV in SiH4 gas (our estimate from the 107.3 eV that Ozaki et al., 2016 give for Si 2p, which we take for the doublet's centre); N 1s at 405.52 eV in NH3 gas (as given by Jana and Herbert, 2023). ", "known_errors": "Our lab check was on OH, water and small molecules on oxides, half of them on TiO₂. r²SCAN missed 14 measured shifts between two lines of one element in one sample by 0.30 eV on average, or 11% of their mean size (HSE06 by 0.31 eV and PBEsol by 0.29 eV), and by 1.1 at most, and had the right sign in 14 of the 14 of 0.2 eV or more. It missed 4 distances between lines of unlike elements by 0.34 eV on average, or 0.16% (HSE06 by 0.26 eV and PBEsol by 0.53 eV), and by 0.5 at most. That met our own marks. It had no case like this one, with such a species on this sort of substrate, so these values' errors may be larger. The scale of Mg is set in a metallic crystal, and carries over to other materials less well. On such scales r²SCAN's binding energies of gases were off from measurements by -0.1 to +0.1 eV for Sn, -1.2 to -0.3 eV for Ti, -1.1 to -0.3 eV for Cr, +0.3 to +0.4 eV for Fe and +0.2 to +0.9 eV for Co (at most 0.3%), and no other element was tested. A distance between such a line and another element's has that error too, and shifts between like compounds should be surer. On the molecules by which we chose the PAW files, r²SCAN's shifts differed on average from those of all-electron PySCF, whose whole core relaxes, by 0.29 eV for Mg (12%; 4 molecules; 0.07 eV in the final-state part alone), 0.05 eV for C (1%; 10 molecules; 0.03 eV in the final-state part alone), 0.18 eV for Si (7%; 6 molecules; 0.11 eV in the final-state part alone) and 0.04 eV for N (1%; 8 molecules; 0.02 eV in the final-state part alone). In tests on a few insulators and semiconductors, a line moved by 0.03 eV on average and 0.16 at most with the holes twice as far apart, at the same coverage (21 holes, in PBEsol); by 0.03 eV on average and 0.10 at most with a thicker slab (9 holes, in PBEsol); by 0.01 eV on average and 0.08 at most with a finer k-mesh (15 holes, in PBEsol); by 0.03 eV on average and 0.13 at most with a cutoff of 600 eV and exact projectors (9 holes, in r²SCAN). Between our thin slabs of one compound, the distance of the substrate's own lines from each other varies by up to about 0.4 eV (0.7 in SrTiO₃). No shift of a surface species from a free molecule was checked against measurements, and such a one also has the error of the face's vacuum level. The lines are for this coverage, and include the field of the species in the other cells. In three PBEsol tests outside metals, a quarter of the coverage moved a line by 0.14 to 0.37 eV, or 14 to 27% of the species' change to the vacuum level. A line also depends on its structure: bonds 0.02 Å shorter moved one molecule's Hf 4f by 0.22 eV.", "substrate": {"about": "Its own lines are of a hole on one atom near the clean slab's middle, which is only 3 Å under its outermost atoms, moved by their initial-state shifts to the mean of that element's atoms there.", "binding_energy_eV": {"Si 2p3/2": {"r²SCAN": 106.81, "HSE06": 106.81, "PBEsol": 106.73}, "N 1s": {"r²SCAN": 402.64, "HSE06": 402.66, "PBEsol": 402.81}}, "standard_deviation_of_those_atoms'_levels_in_r²SCAN_eV": {"Si": 0.15, "N": 0.25}, "electronic_permittivity_in_the_slab's_middle_in_r²SCAN": 4.3, "change_of_the_vacuum_level_from_the_clean_face's_in_r²SCAN_eV": -0.67}, "lines": [{"line": "Mg 2p3/2", "atom": "Mg1", "which_is": "Mg in C5H5Mg, bonded to 2 C, and to 3 N and Si of the surface", "atoms_like_it_with_itself": 1, "bond_lengths_ang": {"C": [2.46, 2.47], "surface N": [2.05, 2.06, 2.36], "surface Si": [2.77]}, "height_over_the_clean_face's_outermost_heavy_atom_ang": -0.1, "binding_energy_eV": {"r²SCAN": 56.19, "HSE06": 56.23, "PBEsol": 55.95}, "shifts": [{"from": "free MgCp2's Mg bonded to 10 C", "eV": {"r²SCAN": -0.47, "HSE06": -0.44, "PBEsol": -0.55}, "initial-state_part_in_r²SCAN_eV": 0.85, "final-state_part_in_r²SCAN_eV": -1.32}], "in_r²SCAN": {"bader_charge_without_and_with_the_hole_e": [1.64, 2.1], "species'_gain_of_bader_electrons_with_the_hole": 0.35, "correction_for_the_hole's_images_already_included_eV": 1.98}}, {"line": "C 1s", "atom": "C2", "which_is": "C in C5H5Mg, bonded to H and 2 C, and to N of the surface", "atoms_like_it_with_itself": 1, "bond_lengths_ang": {"H": [1.09], "C": [1.57, 1.59], "surface N": [1.47]}, "height_over_the_clean_face's_outermost_heavy_atom_ang": 0.9, "binding_energy_eV": {"r²SCAN": 291.58, "HSE06": 291.66, "PBEsol": 291.66}, "shifts": [{"from": "free MgCp2's C bonded to H, 2 C and Mg", "eV": {"r²SCAN": 1.61, "HSE06": 1.65, "PBEsol": 1.58}, "initial-state_part_in_r²SCAN_eV": 2.83, "final-state_part_in_r²SCAN_eV": -1.22}], "in_r²SCAN": {"bader_charge_without_and_with_the_hole_e": [0.34, -0.66], "species'_gain_of_bader_electrons_with_the_hole": 0.74, "correction_for_the_hole's_images_already_included_eV": 2.04}}, {"line": "C 1s", "atom": "C3", "which_is": "C in C5H5Mg, bonded to H and 2 C, and to Si of the surface", "atoms_like_it_with_itself": 2, "bond_lengths_ang": {"H": [1.09], "C": [1.51, 1.57], "surface Si": [1.99]}, "height_over_the_clean_face's_outermost_heavy_atom_ang": 1.3, "binding_energy_eV": {"r²SCAN": 290.12, "HSE06": 290.19, "PBEsol": 290.25}, "shifts": [{"from": "free MgCp2's C bonded to H, 2 C and Mg", "eV": {"r²SCAN": 0.15, "HSE06": 0.18, "PBEsol": 0.17}, "initial-state_part_in_r²SCAN_eV": 1.48, "final-state_part_in_r²SCAN_eV": -1.33}], "in_r²SCAN": {"bader_charge_without_and_with_the_hole_e": [-0.61, -1.31], "species'_gain_of_bader_electrons_with_the_hole": 0.39, "range_of_the_like_atoms'_initial-state_shifts_from_this_one_eV": [0.0, 0.3], "correction_for_the_hole's_images_already_included_eV": 2.07}}, {"line": "C 1s", "atom": "C4", "which_is": "C in C5H5Mg, bonded to H, 2 C and Mg", "atoms_like_it_with_itself": 2, "bond_lengths_ang": {"H": [1.08], "C": [1.35, 1.51], "Mg": [2.47]}, "height_over_the_clean_face's_outermost_heavy_atom_ang": 2.1, "binding_energy_eV": {"r²SCAN": 290.2, "HSE06": 290.3, "PBEsol": 290.28}, "shifts": [{"from": "free MgCp2's C bonded to H, 2 C and Mg", "eV": {"r²SCAN": 0.23, "HSE06": 0.29, "PBEsol": 0.2}, "initial-state_part_in_r²SCAN_eV": 1.6, "final-state_part_in_r²SCAN_eV": -1.37}], "in_r²SCAN": {"bader_charge_without_and_with_the_hole_e": [-0.09, -1.25], "species'_gain_of_bader_electrons_with_the_hole": 0.34, "correction_for_the_hole's_images_already_included_eV": 2.15}}, {"line": "C 1s", "atom": "C5", "which_is": "C in C5H5, bonded to H and 2 C", "atoms_like_it_with_itself": 4, "bond_lengths_ang": {"H": [1.08], "C": [1.35, 1.45]}, "height_over_the_clean_face's_outermost_heavy_atom_ang": 3.8, "binding_energy_eV": {"r²SCAN": 289.56, "HSE06": 289.64, "PBEsol": 289.65}, "shifts": [{"from": "free MgCp2's C bonded to H, 2 C and Mg", "eV": {"r²SCAN": -0.41, "HSE06": -0.37, "PBEsol": -0.43}, "initial-state_part_in_r²SCAN_eV": 0.56, "final-state_part_in_r²SCAN_eV": -0.97}], "in_r²SCAN": {"bader_charge_without_and_with_the_hole_e": [-0.17, -1.25], "species'_gain_of_bader_electrons_with_the_hole": 0.21, "range_of_the_like_atoms'_initial-state_shifts_from_this_one_eV": [-0.15, 0.11], "correction_for_the_hole's_images_already_included_eV": 2.35}}, {"line": "C 1s", "atom": "C6", "which_is": "C in C5H5, bonded to H and 2 C, and to Si of the surface", "atoms_like_it_with_itself": 1, "bond_lengths_ang": {"H": [1.1], "C": [1.49, 1.5], "surface Si": [1.92]}, "height_over_the_clean_face's_outermost_heavy_atom_ang": 1.5, "binding_energy_eV": {"r²SCAN": 289.5, "HSE06": 289.56, "PBEsol": 289.65}, "shifts": [{"from": "free MgCp2's C bonded to H, 2 C and Mg", "eV": {"r²SCAN": -0.47, "HSE06": -0.45, "PBEsol": -0.43}, "initial-state_part_in_r²SCAN_eV": 0.72, "final-state_part_in_r²SCAN_eV": -1.19}], "in_r²SCAN": {"bader_charge_without_and_with_the_hole_e": [-0.72, -1.42], "species'_gain_of_bader_electrons_with_the_hole": 0.26, "correction_for_the_hole's_images_already_included_eV": 2.18}}, {"line": "Si 2p3/2", "atom": "Si7", "which_is": "surface Si bonded to 3 N, and to C and Mg of the species", "atoms_like_it_with_itself": 1, "bond_lengths_ang": {"N": [1.73, 1.76, 1.77], "species C": [1.99], "species Mg": [2.77]}, "height_over_the_clean_face's_outermost_heavy_atom_ang": -0.2, "binding_energy_eV": {"r²SCAN": 107.33, "HSE06": 107.42, "PBEsol": 107.25}, "shifts": [{"from": "the substrate's own line", "eV": {"r²SCAN": 0.52, "HSE06": 0.61, "PBEsol": 0.53}, "initial-state_part_in_r²SCAN_eV": 0.79, "final-state_part_in_r²SCAN_eV": -0.27}], "in_r²SCAN": {"bader_charge_without_and_with_the_hole_e": [2.84, 2.37], "correction_for_the_hole's_images_already_included_eV": 1.96}}, {"line": "N 1s", "atom": "N8", "which_is": "surface N bonded to 2 Si, and to C and Mg of the species", "atoms_like_it_with_itself": 1, "bond_lengths_ang": {"Si": [1.71, 1.73], "species C": [1.47], "species Mg": [2.36]}, "height_over_the_clean_face's_outermost_heavy_atom_ang": -0.5, "binding_energy_eV": {"r²SCAN": 403.54, "HSE06": 403.59, "PBEsol": 403.72}, "shifts": [{"from": "the substrate's own line", "eV": {"r²SCAN": 0.9, "HSE06": 0.94, "PBEsol": 0.91}, "initial-state_part_in_r²SCAN_eV": 0.78, "final-state_part_in_r²SCAN_eV": 0.12}], "in_r²SCAN": {"bader_charge_without_and_with_the_hole_e": [-1.96, -1.56], "correction_for_the_hole's_images_already_included_eV": 1.95}}, {"line": "Si 2p3/2", "atom": "Si9", "which_is": "surface Si bonded to 3 N, and to C of the species", "atoms_like_it_with_itself": 2, "bond_lengths_ang": {"N": [1.69, 1.78, 1.79], "species C": [1.92]}, "height_over_the_clean_face's_outermost_heavy_atom_ang": -0.2, "binding_energy_eV": {"r²SCAN": 106.69, "HSE06": 106.73, "PBEsol": 106.64}, "shifts": [{"from": "the substrate's own line", "eV": {"r²SCAN": -0.12, "HSE06": -0.09, "PBEsol": -0.08}, "initial-state_part_in_r²SCAN_eV": 0.0, "final-state_part_in_r²SCAN_eV": -0.12}], "in_r²SCAN": {"bader_charge_without_and_with_the_hole_e": [2.95, 2.52], "range_of_the_like_atoms'_initial-state_shifts_from_this_one_eV": [0.0, 0.09], "correction_for_the_hole's_images_already_included_eV": 1.98}}, {"line": "N 1s", "atom": "N10", "which_is": "surface N bonded to 2 Si, and to Mg of the species", "atoms_like_it_with_itself": 2, "bond_lengths_ang": {"Si": [1.67, 1.69], "species Mg": [2.06]}, "height_over_the_clean_face's_outermost_heavy_atom_ang": -0.3, "binding_energy_eV": {"r²SCAN": 401.51, "HSE06": 401.52, "PBEsol": 401.75}, "shifts": [{"from": "the substrate's own line", "eV": {"r²SCAN": -1.13, "HSE06": -1.13, "PBEsol": -1.06}, "initial-state_part_in_r²SCAN_eV": -1.01, "final-state_part_in_r²SCAN_eV": -0.12}], "in_r²SCAN": {"bader_charge_without_and_with_the_hole_e": [-2.25, -1.68], "range_of_the_like_atoms'_initial-state_shifts_from_this_one_eV": [0.0, 0.25], "correction_for_the_hole's_images_already_included_eV": 1.93}}], "agreement_of_the_functionals": {"shifts_whose_sign_they_agree_on": 9, "shifts_whose_sign_they_disagree_on": 0, "other_shifts_within_0.1_eV_of_zero_in_one_or_more": 1, "their_mean_span": "0.06 eV, or 11% of the shifts' mean size"}, "clean_face's_top_atoms'_binding_energies_in_r²SCAN_eV": ["N bonded to 3 Si, 0.0 Å deep: 404.16", "Si bonded to 3 N, 0.5 Å deep: 107.24", "N bonded to 2 Si, 0.2 Å deep: 401.74", "Si bonded to 4 N, 1.6 Å deep: 106.64", "N bonded to 3 Si, 1.7 Å deep: 402.12", "N bonded to 3 Si, 1.7 Å deep: 402.98"], "structure": {"about": "In Å, with z along the outward normal. The atoms with lines are numbered, and the rest of the species and the slab's nearest atoms follow.", "cell_ang": [[13.158, 0.0, 0.0], [-6.579, 11.395, 0.0], [0.0, 0.0, 23.0]], "atoms": ["Mg1 0.00 0.00 0.00", "C2 -1.78 -1.88 0.99", "C3 -0.31 -2.29 1.35", "C4 0.12 -1.12 2.20", "C5 2.05 1.16 3.83", "C6 2.33 1.56 1.56", "Si7 -2.77 0.05 -0.11", "N8 -1.86 -1.40 -0.39", "Si9 1.53 2.14 -0.09", "N10 1.76 -1.04 -0.28", "C -2.11 -0.49 1.68", "C -0.81 -0.15 2.32", "H -2.94 -0.46 2.39", "H -0.65 0.76 2.88", "H 1.12 -1.04 2.61", "H -0.28 -3.23 1.92", "H -2.49 -2.68 1.21", "C 2.99 0.19 3.30", "C 3.12 0.36 1.97", "C 1.63 1.96 2.82", "H 3.53 -0.54 3.90", "H 3.81 -0.15 1.30", "H 3.18 2.25 1.50", "H 0.95 2.80 2.90", "H 1.76 1.24 4.87", "Si 0.98 -2.51 -0.15", "Si 2.57 -0.31 -1.57", "N -0.16 2.03 -0.18", "Si -1.55 -2.41 -1.73", "N -2.28 0.92 -1.56", "N -4.51 -0.15 0.04", "N 2.02 1.35 -1.61", "N 2.17 3.81 0.01", "N 4.63 2.38 -0.18", "Si 3.83 3.74 -0.43", "N 0.14 -2.68 -1.69", "N -2.01 -1.47 -3.11", "N 2.10 -1.10 -3.09", "N -2.29 -3.92 -1.59", "Si -5.30 1.32 -0.41", "N 4.30 -0.12 -1.53", "N 2.09 -3.91 0.08", "Si -2.72 0.12 -3.07", "N -0.32 -5.34 -0.16", "Si 1.45 2.09 -3.07", "Si -1.17 2.30 -1.52", "N -4.41 2.63 -0.15", "Si -5.36 -1.57 -0.43", "Si 1.34 5.22 -0.42"]}, "run_times": ["the ground state of a slab in VASP, in PBEsol and then r²SCAN and then HSE06, with its answer to a field (144 atoms): 1,321 s on 16 vCPUs (AMD EPYC).", "a core hole of a slab in VASP, in PBEsol and then r²SCAN and then HSE06, 10 runs (144 atoms): 589 to 1,324 s each on 16 vCPUs (AMD EPYC, Intel Xeon)."]}